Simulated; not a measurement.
{"formula": "GdIrBr6", "space_group": "C2", "property": "magnetic ground state among collinear orders", "method": {"name": "r²SCAN+rVV10", "program": "dft", "known_error": "On compounds whose moments are Gd's in our tests, it told rightly whether a magnet has a net moment or is an antiferromagnet in 74 of 88, and gave a net moment to 14 of the 68 antiferromagnets. Its competing phases and elements may have used any of our builds. Put on one zero, their energies agreed within 0.13 meV per atom in nine of ten, but about one magnetic run in fifty ended in another state."}, "notes": ["The moments are spins alone, and a site's is that within a sphere whose radius is about 0.4 of its atom's shortest bond.", "The values with spin–orbit coupling rest on a further run, with no atom moved and the spins started along c. All the others leave it out.", "The gap of a halide in r²SCAN+rVV10 is typically 25 to 35% too narrow, by our tests."], "caution": "Some of these results are doubtful; see the notes after them.", "structure": {"cell": {"a": 6.617, "b": 11.421, "c": 6.64, "beta": 109.1}, "sites": [["Gd", "2a", 0, 0, 0], ["Ir", "2a", 0, 0.332, 0], ["Br", "4c", 0.2258, 0.3258, 0.7611], ["Br", "4c", 0.2216, 0.4866, 0.2438], ["Br", "4c", 0.2385, 0.1842, 0.2473]], "relaxed_in": "r²SCAN+rVV10", "starting_structure": "a calculated one from the Open Quantum Materials Database"}, "values": {"magnetic_order": "ferromagnetic", "kind_of_order_is_decided_in_this_method": false, "net_moment_μB_per_formula_unit": 7.0, "magnetisation_T": 0.34, "site_moments_μB": {"Gd": 6.96}, "with_spin_orbit": {"sizes_of_spin_moments_μB": {"Gd": 6.94}, "net_spin_moment_μB_per_formula_unit": 6.97}, "without_it_on_the_same_k_points": {"sizes_of_spin_moments_μB": {"Gd": 6.96}, "net_spin_moment_μB_per_formula_unit": 7.0}, "list_of_orders": [{"order": "spins opposed in all of the Gd–Gd pairs at 6.60 Å and all at 6.64 Å", "energy_meV_per_magnetic_atom": -0.1}, {"order": "spins opposed in half of the Gd–Gd pairs at 6.60 Å and none at 6.64 Å", "energy_meV_per_magnetic_atom": -0.1}, {"order": "spins opposed in half of the Gd–Gd pairs at 6.60 Å and all at 6.64 Å", "energy_meV_per_magnetic_atom": -0.1}, {"order": "spins opposed in all of the Gd–Gd pairs at 6.60 Å and none at 6.64 Å", "energy_meV_per_magnetic_atom": -0.1}, {"order": "parallel spins", "energy_meV_per_magnetic_atom": 0}]}, "ground_state": {"method": "r²SCAN+rVV10", "program": "dft", "energy_above_hull_meV_per_atom": 50}, "notes_on_the_results": {"notes": ["By their coarse meshes of k-points, the list's energies can be several meV off.", "The lowest orders that were compared lie within 1 meV per magnetic atom of each other, so in this method the crystal would order only below about 10 K, if at all, unless other pairs of spins couple more strongly.", "The magnetic order is undecided, since the lowest states are too close to rank with confidence. One of them has opposed spins and no net moment, and the values are for another.", "No state is clearly lower than this one, of those found from six collinear starts. The list's distances and energies, per Gd, are from rougher runs with fewer k-points, on the structure relaxed from parallel spins. With the full k-points, and relaxed only where that promised a gain, the best other state lies 0.1 meV per Gd lower. That is so slight that parallel spins are shown by convention. The list leaves out further states, from 0.0 up."]}}